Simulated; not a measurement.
{"formula": "AgAlGeTe4", "space_group": "I-4", "property": "Seebeck coefficient against doping and temperature", "of": {"carriers": "holes"}, "method": {"name": "Boltzmann equation at a constant relaxation time, on r²SCAN's bands with spin–orbit coupling and without rVV10", "program": "The DFT code and BoltzTraP2 26.3.1", "known_error": "In our tests on 18 doped crystals with gaps under 1 eV in r²SCAN, it missed 76 measured coefficients by 24 μV/K in the median, and nine in ten by under 100."}, "notes": ["BoltzTraP2 interpolated the bands from 146 k-points that symmetry leaves distinct, and misses further points near the edges by about 2 meV.", "The undoped values hang on the gap, and the coefficient above all on the assumption that electrons and holes have the same relaxation time. At 300 K they hold only for a perfect crystal, since a real one's defects can outnumber so few carriers.", "Each mass is that of one parabolic band with as many holes and the same conductivity or Seebeck coefficient. Those are of the holes alone, and count the undoped crystal's own among them.", "The values without an axis are for grains of all orientations side by side.", "While one sign of carrier conducts, the coefficient depends on how the relaxation time changes with energy, and not on its length. The second set of values has scattering in proportion to the density of states, which in doped crystals missed measurements by more, nearly always falling short, and sometimes had the wrong sign.", "Doping only moves the Fermi level in the static crystal's bands, which is crude at 10²¹ per cm³. Phonon drag and polarons are left out, and whether the crystal can be so doped or so heated isn't calculated.", "The remaining notes are on the crystal's structure and ground state.", "r²SCAN+rVV10 puts Cu's and Ag's filled d levels too high, so such a compound's gap is typically 0.6 to 1.1 eV too narrow, and can close.", "With spin–orbit coupling a gap in r²SCAN+rVV10 is usually too narrow, so it needn't be nearer the real one than the gap without."], "caution": "Some of these results are doubtful; see the notes after them.", "values": {"net_doping_per_cm3": [1e+18, 1e+19, 1e+20, 1e+21], "seebeck_coefficient_microvolt_per_K": {"300 K": [342, 174, 94, 53], "600 K": [462, 325, 185, 93], "900 K": [56, 365, 256, 122]}, "seebeck_coefficient_with_scattering_by_density_of_states_microvolt_per_K": {"300 K": [251, 78, 10, 7], "600 K": [335, 185, 48, 11], "900 K": [-54, 200, 102, 21]}, "seebeck_coefficient_by_axis_microvolt_per_K": {"a": {"300 K": [336, 168, 91, 52], "600 K": [465, 318, 181, 92], "900 K": [113, 371, 252, 120]}, "c": {"300 K": [364, 196, 102, 53], "600 K": [453, 346, 196, 96], "900 K": [-48, 349, 267, 128]}}, "conductivity_over_relaxation_time_1e18_per_ohm_m_s": {"300 K": [0.077, 0.66, 4.1, 30], "600 K": [0.053, 0.47, 3.8, 28], "900 K": [0.19, 0.4, 3.3, 24]}, "conductivity_over_relaxation_time_by_axis_1e18_per_ohm_m_s": {"a": {"300 K": [0.091, 0.76, 4.4, 31], "600 K": [0.058, 0.52, 4.0, 29], "900 K": [0.19, 0.42, 3.4, 25]}, "c": {"300 K": [0.05, 0.46, 3.6, 28], "600 K": [0.042, 0.37, 3.3, 26], "900 K": [0.21, 0.36, 2.9, 23]}}, "undoped_seebeck_coefficient_microvolt_per_K": {"300 K": 77, "600 K": -33, "900 K": -36}, "undoped_seebeck_coefficient_with_scattering_by_density_of_states_microvolt_per_K": {"300 K": 305, "600 K": -32, "900 K": -117}, "undoped_seebeck_coefficient_by_axis_microvolt_per_K": {"a": {"300 K": 239, "600 K": 50, "900 K": 22}, "c": {"300 K": -277, "600 K": -184, "900 K": -134}}, "undoped_conductivity_over_relaxation_time_1e18_per_ohm_m_s": {"300 K": 6.2e-05, "600 K": 0.02, "900 K": 0.2}, "undoped_conductivity_over_relaxation_time_by_axis_1e18_per_ohm_m_s": {"a": {"300 K": 6.3e-05, "600 K": 0.02, "900 K": 0.18}, "c": {"300 K": 5.8e-05, "600 K": 0.022, "900 K": 0.22}}, "undoped_carriers_of_each_sign_per_cm3": {"300 K": 420000000000000.0, "600 K": 1.9e+17, "900 K": 2.3e+18}, "fermi_level_below_the_valence_band_top_eV": {"300 K": [-0.04, 0.04, 0.15, 0.36], "600 K": [-0.16, -0.03, 0.11, 0.33], "900 K": [-0.24, -0.14, 0.05, 0.3]}, "conductivity_mass_in_electron_masses": {"300 K": [0.36, 0.43, 0.68, 0.95], "600 K": [0.58, 0.6, 0.74, 1.0], "900 K": [0.78, 0.79, 0.86, 1.2]}, "seebeck_mass_in_electron_masses": {"300 K": [0.31, 0.36, 0.72, 1.8], "600 K": [0.58, 0.62, 0.91, 1.7], "900 K": [0.94, 0.96, 1.1, 1.5]}, "highest_power_factor_over_relaxation_time_1e10_W_per_m_K2_s": {"300 K": 8.2, "600 K": 24, "900 K": 37}, "doping_at_that_power_factor_per_cm3": {"300 K": 1e+21, "600 K": 9e+20, "900 K": 8e+20}, "seebeck_coefficient_at_that_power_factor_microvolt_per_K": {"300 K": 53, "600 K": 98, "900 K": 135}, "with_a_coefficient_of_at_least_100_microvolt_per_K": {"highest_power_factor_over_relaxation_time_1e10_W_per_m_K2_s": {"300 K": 3.4, "600 K": 24}, "doping_at_that_power_factor_per_cm3": {"300 K": 8e+19, "600 K": 8e+20}, "seebeck_coefficient_at_that_power_factor_microvolt_per_K": {"300 K": 100, "600 K": 101}}, "gap_of_these_bands_eV": 0.49}, "structure": {"cell": {"a": 6.124, "c": 11.541}, "sites": [["Ag", "2a", 0, 0, 0], ["Al", "2c", 0, 0.5, 0.25], ["Ge", "2b", 0, 0, 0.5], ["Te", "8g", 0.2221, 0.2534, 0.6381]], "relaxed_in": "r²SCAN+rVV10", "starting_structure": "a calculated one, made by putting other elements into a structure from the Materials Project or the Crystallography Open Database and relaxing it with the learned potential PET-OMat"}, "ground_state": {"method": "r²SCAN+rVV10", "program": "dft", "energy_above_hull_meV_per_atom": 0, "magnetic_order": "none"}, "notes_on_the_results": {"notes": ["The undoped crystal's own electrons and holes change the coefficient by 10 μV/K or more up to 10¹⁸ per cm³ at 600 K and up to 10¹⁹ at 900 K, and the second set's often at heavier doping and lower temperature too. Those values hang on the gap, and on giving electrons and holes the same relaxation time. r²SCAN usually makes a gap too narrow. HSE06 gives these bands a gap of 0.88 eV.", "The bands have a gap of 0.49 eV, against a gap of 0.72 eV without spin–orbit coupling.", "Within 0.3 eV of their top, the valence bands have maxima at Γ (one valley) and at Γ (one valley, 0.20 eV lower).", "The highest power factor is sought among the dopings of 10¹⁷ to 10²¹ per cm³ that give the coefficient the carriers' own sign, and leave the Fermi level within 0.5 eV of the gap. At 300 K it is still rising at one of those limits. At 300 and 600 K its coefficient is under 100 μV/K in size, so the carriers' own conduction of heat would leave a poor thermoelectric."]}, "run_times": {"this_property": ["r²SCAN single point, 2 runs (7 atoms): 6 s (4×4×4 k-mesh) and 19 s (200 k-points) on 4 vCPUs (Intel Xeon).", "r²SCAN single point with band energies, 2 runs (7 atoms, 5×5×5 k-mesh): 12 s (bands at 6 k-points) and 19 s (bands at 97 k-points) on 4 vCPUs.", "r²SCAN+SOC single point with band energies, 4 runs (7 atoms, 5×5×5 k-mesh): from 32 s (bands at 3 k-points) to 2.1 min (bands at 101 k-points) on 4 vCPUs (Intel Xeon), summing to 5.8 min.", "BoltzTraP2, band interpolation and Boltzmann transport (7 atoms, 8 bands, 146 irreducible k-points): 12 s on 4 vCPUs (AMD EPYC).", "BoltzTraP2, band interpolation and search for valleys (7 atoms, 8 bands, 146 irreducible k-points): 11 s on 4 vCPUs (Intel Xeon).", "Together these used 28 vCPU-minutes."]}}